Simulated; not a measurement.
{"formula": "Ca3AsCl3", "space_group": "Pm-3m", "property": "point defect", "of": {"defect": "Cl on As's site"}, "method": {"name": "HSE06 supercell at one k-point, with the atoms held where r²SCAN+rVV10 left them after a search in PBEsol, and corrected for its size", "program": "VASP 6.6.1, with our DFT code for the band gap and the permittivities, and pydefect 0.10.1 for the correction", "known_error": "This sort of defect wasn't checked systematically, but donors' levels deeper than 0.1 eV were 0.3 eV from measured ones on average, and anion vacancies' 0.5 eV."}, "notes": ["Charges from +2 to −4 were calculated, in a supercell of 56 atoms whose images lie 11.4 Å apart. There, at one k-point, VASP relaxed 21 defect structures with PBEsol, and then, with r²SCAN+rVV10, the best at each charge that the defect held. A relaxation stops, often at its first step in the second functional, once it is predicted to gain under 4 meV more in the first or 8 meV in the second, and that gain is counted. One that runs out of steps may have up to 50 meV left. The size correction (after Kumagai and Oba) uses a static permittivity of 9.4.", "Each charge's spin was chosen in PBEsol, at a k-point that splits degenerate levels, so a higher one may be the true one. Only the nearest neighbours are listed, so longer bonds may be left out.", "The remaining notes are on the crystal's structure and ground state.", "The gap in r²SCAN+rVV10 is typically 20 to 30% too narrow, by our tests."], "caution": "Some of these results are doubtful; see the notes after them.", "values": {"host_band_gap_eV": 2.73, "stable_charges": null, "transition_levels": [{"charges": "+2/+1", "above_valence_band_eV": null, "below_conduction_band_eV": null}, {"charges": "+1/0", "above_valence_band_eV": null, "below_conduction_band_eV": null}]}, "structure": {"cell": {"a": 5.716}, "sites": [["Ca", "3c", 0, 0.5, 0.5], ["As", "1b", 0.5, 0.5, 0.5], ["Cl", "3d", 0.5, 0, 0]], "relaxed_in": "r²SCAN+rVV10", "starting_structure": "a calculated one from the Materials Project"}, "ground_state": {"method": "r²SCAN+rVV10", "program": "our DFT code", "energy_above_hull_meV_per_atom": 0, "magnetic_order": "none"}, "notes_on_the_results": {"notes": ["VASP then ran HSE06 on five of the defect's structures and on the perfect cell, with the atoms held. Those are the states that were stable in r²SCAN or might become so, and the hybrid hasn't tested any other charge. The valence-band top is the perfect cell's highest level, moved by r²SCAN's step from its k-point to the true top, and the gap of 2.7 eV is HSE06's by our DFT code.", "As the Fermi level rises through the gap, the defect's charge seems to go from +2 to +1, then 0. (+2/+1) isn't settled: at a charge of +1, no state was found that holds its electron, but with a calculated band mass of 0.65 free-electron masses that would be bound too tightly for a hydrogen-like model. (+1/0) isn't settled: at a charge of +1, no state was found that holds its electron, but with a calculated band mass of 0.65 free-electron masses that would be bound too tightly for a hydrogen-like model. The charge of 0 may not be stable at all, since the state at a charge of +1 may lie lower. No negative state was found to be stable in the gap (though the crossing (0/−1) lies only 0.23 eV inside the conduction band).", "Counting from the valence-band top, the study from r²SCAN+rVV10's energies, in the same gap, has (+2/+1) at 2.41 eV; (+1/0) at 2.71 eV. Not all of that study's levels are settled.", "At a charge of +2, it has 6 Ca at 2.97 Å, where As had 6 Ca at 2.86 Å. At a charge of 0, with two unpaired electrons, it has 6 Ca at 2.94 Å, where As had 6 Ca at 2.86 Å.", "At a charge of +1, HSE06 leaves a force of 1.8 eV/Å, net of any in the perfect cell, on an atom of a localised state that misses being stable by 0.39 eV, so that state might gain up to some tenths of an eV by relaxing.", "These further numbers aren't settled. Another state at a charge of +1 isn't counted, since a carrier has a wide orbital, which in so small a cell gains too much by exchange with itself. If it is counted, then by HSE06's own states, at +2, +1, 0 and −1, (+2/+1) lies 0.37 eV below the conduction-band bottom, and (+1/0) lies 0.09 eV below the conduction-band bottom. The energy of so spread an electron depends on the cell. At its one k-point, the perfect crystal's lowest empty level lies 0.36 eV above the conduction-band bottom, and the electron gains up to 0.09 eV by exchange with itself.", "HSE06 often makes so wide a gap too narrow, by a few tenths of an eV or, in the widest, by over 2 eV, so levels may lie further from one edge or both than is given, and one just inside the true gap may be missed."]}, "run_times": {"this_property": ["Our DFT code, r²SCAN single point, 2 runs (7 atoms): 3 s (54 k-points) and 5 s (256 k-points) on 4 vCPUs (Intel Xeon).", "Our DFT code, r²SCAN single point with band energies, 3 runs (7 atoms): from 3 s (54 k-points, bands at 3 k-points) to 6 s (54 k-points, bands at 36 k-points) on 4 vCPUs (Intel Xeon), summing to 13 s.", "Our DFT code, HSE06 single point (7 atoms, 54 k-points): 40 s on 16 vCPUs (Intel Xeon).", "Our DFT code, r²SCAN DFPT Γ-point phonons, permittivity and Born charges with their ground state (7 atoms, 5×5×5 k-mesh, 6×6×6 k-mesh for the field's response in a reduced basis): 52 s on 16 vCPUs (Intel Xeon).", "pydefect, finite-size charge corrections, 27 runs: 2 to 3 s each on 4 vCPUs (AMD EPYC), summing to 63 s.", "Its runs, timed or not, include those on the perfect crystal, and the semilocal search for the defect's structures."]}}